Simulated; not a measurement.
{"formula": "Mn2ScTaO6", "space_group": "P2_1/c", "property": "phonon spectrum", "method": {"name": "harmonic phonons by finite displacements in r²SCAN+U", "program": "Our DFT code for the forces and phonopy 4.13 for the interpolation, with our own scripts for the force constants and sums", "known_error": "In our tests of r²SCAN, 11 of 136 crystals with a measured structure had an imaginary mode, and in 7 crystals whose lowest mode was at 20i to 73i cm⁻¹, VASP's lay within 9 cm⁻¹ of it."}, "notes": ["The force constants are from frozen waves at 8 distinct wavevectors, on a superlattice that is at least 10 Å across.", "The LO–TO splitting is from Born charges and ε∞ found by perturbation theory in our DFT code with PBEsol+U, on the crystal as relaxed in PBEsol+U, with a U of 3.9 eV on Mn, so the longitudinal modes and the highest frequency are less sure than the rest.", "The zone's boundary is listed only where a wave doubles the cell.", "The dispersion's lines are in the reciprocal axes of the conventional cell, and run from Γ up to the wave that doubles the primitive cell. A point with * is interpolated, which is least sure for the lowest branches, and can make a real mode imaginary. At ζ = 0 the longitudinal modes have their shift for that direction.", "A negative frequency is an imaginary one.", "Wavevectors q are in the reciprocal axes of the conventional cell.", "The values leave out spin–orbit coupling.", "The remaining notes are on the crystal's structure and ground state.", "In our tests on oxides of divalent Mn or Ni, the gap in r²SCAN with a U was mostly too narrow, by up to 1.8 eV.", "r²SCAN+U can choose the wrong magnetic order, or give one to a crystal that really has none."], "caution": "Some of these results are doubtful; see the notes after them.", "values": {"has_imaginary_modes": true, "most_imaginary_frequency_cm-1": -46, "most_imaginary_at": "Γ", "highest_frequency_cm-1": 789, "optical_frequencies_at_gamma_cm-1": [-46, 61, 88, 100, 116, 120, 129, 136, 140, 152, 155, 165, 168, 174, 175, 194, 195, 204, 217, 227, 231, 247, 256, 262, 269, 277, 279, 291, 291, 320, 323, 336, 352, 353, 361, 406, 407, 408, 423, 434, 452, 455, 466, 472, 495, 502, 512, 523, 523, 557, 560, 568, 586, 589, 685, 781, 789], "frequencies_at_zone_boundary_cm-1": {"q = (1/2, 1/2, 1/2)": [28, 28, 79, 79, 110, 110, 117, 117, 121, 121, 122, 122, 126, 126, 164, 164, 205, 205, 209, 209, 214, 214, 236, 236, 238, 238, 265, 265, 290, 290, 309, 309, 320, 320, 370, 370, 388, 388, 389, 389, 414, 414, 432, 432, 469, 469, 495, 495, 510, 510, 526, 526, 565, 565, 574, 574, 708, 708, 778, 778], "q = (0, 1/2, 0)": [51, 51, 77, 77, 91, 91, 110, 110, 128, 128, 144, 144, 157, 157, 176, 176, 183, 183, 200, 200, 218, 218, 239, 239, 262, 262, 283, 283, 297, 297, 309, 309, 332, 332, 347, 347, 373, 373, 392, 392, 411, 411, 441, 441, 469, 469, 495, 495, 516, 516, 550, 550, 555, 555, 590, 590, 715, 715, 782, 782], "q = (0, 0, 1/2)": [60, 60, 68, 68, 83, 83, 115, 115, 121, 121, 125, 125, 160, 160, 171, 171, 177, 177, 205, 205, 218, 218, 237, 237, 249, 249, 255, 255, 279, 279, 315, 315, 323, 323, 343, 343, 382, 382, 392, 392, 431, 431, 443, 443, 485, 485, 486, 486, 512, 512, 540, 540, 561, 561, 587, 587, 691, 691, 786, 786], "q = (1/2, 0, 0)": [63, 74, 78, 79, 89, 102, 105, 107, 111, 128, 140, 144, 159, 160, 165, 167, 179, 193, 204, 205, 214, 218, 231, 233, 258, 260, 261, 270, 276, 296, 318, 319, 325, 348, 353, 361, 366, 377, 385, 391, 395, 406, 433, 444, 463, 483, 503, 506, 518, 526, 539, 543, 554, 572, 576, 583, 707, 713, 783, 786], "q = (0, 1/2, 1/2)": [72, 72, 89, 89, 90, 90, 105, 105, 114, 114, 141, 141, 158, 158, 183, 183, 201, 201, 202, 202, 229, 229, 239, 239, 266, 266, 273, 273, 295, 295, 305, 305, 337, 337, 339, 339, 376, 376, 393, 393, 416, 416, 440, 440, 459, 459, 506, 506, 516, 516, 552, 552, 553, 553, 591, 591, 713, 713, 784, 784], "q = (1/2, 0, 1/2)": [74, 74, 82, 82, 91, 91, 98, 98, 121, 121, 126, 126, 172, 172, 182, 182, 185, 185, 191, 191, 214, 214, 237, 237, 246, 246, 263, 263, 291, 291, 308, 308, 339, 339, 356, 356, 371, 371, 390, 390, 406, 406, 430, 430, 476, 476, 494, 494, 527, 527, 537, 537, 568, 568, 576, 576, 712, 712, 783, 783], "q = (1/2, 1/2, 0)": [82, 82, 89, 89, 94, 94, 105, 105, 125, 125, 137, 137, 143, 143, 161, 161, 179, 179, 196, 196, 218, 218, 234, 234, 272, 272, 284, 284, 294, 294, 306, 306, 337, 337, 348, 348, 381, 381, 391, 391, 416, 416, 428, 428, 466, 466, 493, 493, 524, 524, 535, 535, 554, 554, 573, 573, 709, 709, 779, 779]}, "dispersion_cm-1": {"(ζ, 0, 0)": {"ζ = 0": [0, 0, 0, 31, 61, 100, 108, 116, 120, 129, 139, 140, 152, 155, 166, 168, 174, 175, 194, 195, 217, 227, 231, 247, 256, 262, 263, 273, 277, 280, 291, 294, 320, 323, 336, 352, 356, 402, 407, 408, 423, 434, 452, 455, 464, 466, 472, 502, 512, 514, 523, 539, 560, 568, 586, 589, 685, 702, 781, 789], "ζ = 1/4*": [48, 62, 67, 82, 84, 85, 103, 109, 116, 122, 131, 145, 151, 154, 161, 170, 176, 180, 199, 209, 220, 230, 231, 236, 242, 263, 273, 274, 285, 293, 302, 307, 322, 323, 347, 355, 362, 381, 386, 401, 418, 422, 431, 446, 464, 486, 490, 495, 515, 526, 535, 538, 565, 567, 580, 584, 695, 707, 785, 786], "ζ = 1/2": [63, 74, 78, 79, 89, 102, 105, 107, 111, 128, 140, 144, 159, 160, 165, 167, 179, 193, 204, 205, 214, 218, 231, 233, 258, 260, 261, 270, 276, 296, 318, 319, 325, 348, 353, 361, 366, 377, 385, 391, 395, 406, 433, 444, 463, 483, 503, 506, 518, 526, 539, 543, 554, 572, 576, 583, 707, 713, 783, 786]}, "(0, ζ, 0)": {"ζ = 0": [-46, 0, 0, 0, 66, 88, 101, 116, 120, 129, 136, 140, 152, 162, 165, 168, 174, 175, 194, 195, 204, 223, 227, 247, 256, 257, 262, 269, 279, 280, 291, 318, 320, 336, 343, 353, 361, 402, 406, 408, 423, 434, 434, 452, 455, 466, 472, 495, 502, 523, 523, 557, 560, 567, 586, 589, 685, 721, 781, 789], "ζ = 1/4*": [50, 52, 72, 73, 86, 88, 103, 109, 116, 123, 129, 146, 151, 152, 163, 172, 177, 186, 187, 198, 214, 219, 244, 248, 256, 257, 277, 277, 287, 297, 299, 314, 315, 334, 345, 354, 369, 385, 386, 406, 410, 430, 438, 453, 462, 467, 479, 502, 507, 522, 531, 550, 555, 565, 589, 593, 693, 721, 781, 788], "ζ = 1/2": [51, 51, 77, 77, 91, 91, 110, 110, 128, 128, 144, 144, 157, 157, 176, 176, 183, 183, 200, 200, 218, 218, 239, 239, 262, 262, 283, 283, 297, 297, 309, 309, 332, 332, 347, 347, 373, 373, 392, 392, 411, 411, 441, 441, 469, 469, 495, 495, 516, 516, 550, 550, 555, 555, 590, 590, 715, 715, 782, 782]}, "(0, 0, ζ)": {"ζ = 0": [0, 0, 0, 61, 73, 100, 106, 116, 120, 129, 140, 140, 152, 155, 165, 168, 174, 175, 195, 203, 217, 227, 231, 241, 247, 256, 262, 277, 279, 290, 291, 304, 320, 323, 336, 352, 354, 405, 407, 408, 423, 434, 452, 455, 456, 466, 472, 502, 506, 512, 523, 556, 560, 568, 586, 589, 685, 685, 781, 789], "ζ = 1/4*": [36, 38, 64, 72, 72, 96, 102, 108, 123, 124, 132, 137, 152, 166, 167, 172, 172, 180, 194, 202, 215, 227, 235, 237, 246, 252, 256, 273, 280, 286, 301, 311, 318, 324, 337, 351, 361, 394, 400, 409, 421, 429, 449, 450, 468, 476, 479, 497, 508, 513, 528, 553, 558, 566, 586, 588, 688, 688, 783, 788], "ζ = 1/2": [60, 60, 68, 68, 83, 83, 115, 115, 121, 121, 125, 125, 160, 160, 171, 171, 177, 177, 205, 205, 218, 218, 237, 237, 249, 249, 255, 255, 279, 279, 315, 315, 323, 323, 343, 343, 382, 382, 392, 392, 431, 431, 443, 443, 485, 485, 486, 486, 512, 512, 540, 540, 561, 561, 587, 587, 691, 691, 786, 786]}}, "density_of_states": {"bin_width_cm-1": 40, "percent_of_modes": [0, 5, 10, 8, 8, 8, 7, 8, 6, 7, 6, 4, 5, 7, 5, 0, 0, 3, 0, 3], "percent_imaginary": "<0.1"}, "mean_frequency_cm-1": null, "zero_point_energy_meV_per_atom": null, "vibrational_entropy_J_per_K_mol_atoms": null, "isochoric_heat_capacity_J_per_K_mol_atoms": null}, "structure": {"cell": {"a": 5.305, "b": 5.488, "c": 9.391, "beta": 124.33}, "sites": [["Mn", "4e", 0.2554, 0.0458, 0.7479], ["Sc", "2a", 0, 0, 0], ["Ta", "2d", 0.5, 0, 0.5], ["O", "4e", 0.1371, 0.0607, 0.2582], ["O", "4e", 0.2489, 0.6792, 0.0603], ["O", "4e", 0.3965, 0.1937, 0.069]], "relaxed_in": "r²SCAN+U (U = 1.7 eV on Mn)", "starting_structure": "a calculated one from the Alexandria database"}, "ground_state": {"method": "r²SCAN+U", "program": "our DFT code", "energy_above_hull_meV_per_atom": 25, "magnetic_order": "antiferromagnetic"}, "notes_on_the_results": {"notes": ["There are imaginary modes at 1 of the 8 wavevectors that were calculated. The lowest calculated mode is 46i cm⁻¹ at Γ. It has 65% of its kinetic energy on O, 22% on Mn and 11% on Ta. O moves furthest. So the crystal would distort at 0 K, unless zero-point motion prevents it. Heat can make such a structure stable, which harmonic phonons can't show.", "The optical frequencies at Γ are without the shift of the longitudinal modes, which takes none above the highest.", "The sums over the modes don't count as values, since they need every mode to be real. With every imaginary mode taken as a real one of the same size, the sums over the zone give a mean frequency of 328 cm⁻¹, a zero-point energy of 61.0 meV per atom, and at 298 K an entropy of 21.3 and a heat capacity of 19.8 J/(K·mol of atoms). The lowest gap in the spectrum runs from 593 to 685 cm⁻¹.", "The forces are those of its calculated antiferromagnetic order at 0 K.", "The remaining notes are on the crystal's structure and ground state.", "Another structure of this formula, one from our own calculations in space group R3, lies 23 meV per atom below the crystal."]}, "run_times": {"this_property": ["Our DFT code, r²SCAN+U single point, 145 runs (spin-polarised): from 15 s (20 atoms, 64 k-points) to 2.2 min (40 atoms, 32 k-points) on 16 vCPUs (Intel Xeon), summing to 2.2 h.", "Our DFT code, PBEsol+U single point (20 atoms, 36 k-points, spin-polarised): 13 s on 4 vCPUs (Intel Xeon).", "Our DFT code, PBEsol+U single point (20 atoms, 200 k-points, spin-polarised): 23 s on 16 vCPUs (Intel Xeon).", "Our DFT code, PBEsol+U relaxation (20 atoms, 36 k-points, spin-polarised, 5 steps): 13 s on 16 vCPUs (Intel Xeon).", "Our DFT code, PBEsol+U single point with band energies, 2 runs (20 atoms, 200 k-points, spin-polarised): 23 s (bands at 31 k-points) and 62 s (bands at 154 k-points) on 16 vCPUs (Intel Xeon).", "Our DFT code, PBEsol+U DFPT permittivity and Born charges with their ground state (20 atoms, 36 k-points, further k-points of its own for the field's response, spin-polarised): 64 s on 16 vCPUs (Intel Xeon).", "phonopy, phonon spectrum and thermal properties from given force constants (20 atoms): 18 s on 4 vCPUs (Intel Xeon).", "phonopy, phonon density of states from given force constants (20 atoms): 5 s on 4 vCPUs (Intel Xeon).", "phonopy, phonon dispersion from given force constants (20 atoms): 2 s on 4 vCPUs (Intel Xeon).", "Together these used 36 vCPU-hours."]}}